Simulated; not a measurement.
{"formula": "Li2HgZrF8", "space_group": "I-4", "property": "relaxed structure and formation energy", "method": {"name": "r²SCAN", "program": "dft", "known_error": "On oxides and halides in our tests, it missed measured formation enthalpies by 0.07 eV per atom and volumes by 1% on average. Its competing phases and elements may have used any of our builds. Put on one zero, their energies agreed within 0.13 meV per atom in nine of ten, but about one magnetic run in fifty ended in another state."}, "notes": ["A learned potential took the relaxation's first steps, and DFT finished it. No distortion of lower symmetry was looked for, except any that an order of spins or orbitals brings, so the crystal may be unstable against one.", "The values with spin–orbit coupling rest on a further run, with no atom moved. All the others leave it out.", "The hull is built from a list of measured and predicted phases of these elements, in the same method. Most of those were relaxed by a learned potential and then loosely by DFT, which in a few left the potential's cell as it was.", "In our tests the cohesive energies of 22 transition metals missed by 0.4 eV per atom on average, and a compound carries its elements' errors in proportion.", "A label such as Li1 counts that element's sites, in the structure's order.", "Our list of phases has no other structure of this formula, so none was compared.", "The gap of a halide in r²SCAN is typically 25 to 35% too narrow, by our tests.", "With spin–orbit coupling a gap in r²SCAN is usually too narrow, so it needn't be nearer the real one than the gap without."], "values": {"formation_energy_eV_per_atom": -3.179, "energy_above_hull_meV_per_atom": 0, "cohesive_energy_eV_per_atom": 4.54, "band_gap_eV": 4.65, "gap_is_direct": false, "least_direct_gap_eV": 4.87, "density_g_per_cm3": 5.42, "volume_Å3_per_atom": 11.69, "magnetic_order": "none", "formation_energy_with_spin_orbit_eV_per_atom": -3.173, "band_gap_with_spin_orbit_eV": 4.46, "least_direct_gap_with_spin_orbit_eV": 4.64, "dimensions_of_bonding": 3, "is_polar": false, "nearest_neighbours_Å": {"Li–F": 1.88, "Zr–F": 2.08, "Hg–F": 2.33}, "neighbours": {"Li1": "4 F at 1.90 Å [LiF₄ tetrahedron, angles 105 to 119°]", "Li2": "4 F at 1.88 Å [LiF₄, with angles of 99 and 135°]", "Hg": "8 F (4 at 2.33 and 4 at 2.44 Å) [HgF₈ triangular dodecahedron]", "Zr": "8 F (4 at 2.08 and 4 at 2.17 Å) [ZrF₈ triangular dodecahedron]", "F1": "1 Li at 1.90 Å, 1 Zr at 2.17 Å and 1 Hg at 2.33 Å", "F2": "1 Li at 1.88 Å, 1 Zr at 2.08 Å and 1 Hg at 2.44 Å"}, "shortest_distances_of_other_pairs_Å": {"Li–Hg": 3.62, "Li–Zr": 3.62, "Li–Li": 3.71, "Hg–Zr": 3.71}, "lowest_mixture_of_other_formulas": [{"formula": "Li2ZrF6", "space_group": "P2_1/c", "share_of_atoms": 0.75, "formation_energy_eV_per_atom": -3.692, "structure_is_from": "the Materials Project"}, {"formula": "HgF2", "space_group": "Fm-3m", "share_of_atoms": 0.25, "formation_energy_eV_per_atom": -1.614, "structure_is_from": "the Materials Project"}], "energy_above_that_mixture_meV_per_atom": -6}, "structure": {"cell": {"a": 5.114, "c": 10.727}, "sites": [["Li", "2a", 0, 0, 0], ["Li", "2c", 0, 0.5, 0.25], ["Hg", "2b", 0, 0, 0.5], ["Zr", "2d", 0, 0.5, 0.75], ["F", "8g", 0.1448, 0.2857, 0.9103], ["F", "8g", 0.1866, 0.7834, 0.3177]], "relaxed_in": "r²SCAN", "before_relaxation": {"source": "a calculated one, made by putting other elements into a structure from the Materials Project or the Crystallography Open Database and relaxing it with the learned potential PET-OMat", "space_group": "I-4", "cell": {"a": 5.206, "c": 10.828}, "sites": [["Li", "2a", 0, 0, 0], ["Li", "2c", 0, 0.5, 0.25], ["Hg", "2b", 0, 0, 0.5], ["Zr", "2d", 0, 0.5, 0.75], ["F", "8g", 0.1457, 0.288, 0.9108], ["F", "8g", 0.1932, 0.7814, 0.3166]]}}, "notes_on_the_results": {"notes": ["Through its 4 F, each Li shares corners with 4 Hg and 4 Zr. Through its 8 F, Hg shares edges with 4 Zr, and corners with 8 Li. Through its 8 F, Zr shares edges with 4 Hg, and corners with 8 Li.", "The formation energy is relative to bcc Li, solid Hg, ω-Zr (lower in r²SCAN than its usual form) and F₂ molecules.", "The relaxed crystal is itself among the listed phases, one from our own calculations.", "No moments survive from a start with parallel spins.", "The band gap is indirect, from a point near k = (0.22, 0.39, 0.11) to Γ. The least direct gap lies at Γ. Here k is in the reciprocal axes of the conventional cell."]}, "run_times": {"relaxation_and_ground_state": ["r²SCAN single point, 3 runs (12 atoms): from 6 s (4×4×4 k-mesh) to 20 s (256 k-points) on 4 vCPUs (Intel Xeon), summing to 39 s.", "r²SCAN relaxation (12 atoms, 75 k-points, 6 steps): 10 s on 4 vCPUs (Intel Xeon).", "r²SCAN single point with band energies, 2 runs (12 atoms, 75 k-points): 7 s (bands at 18 k-points) and 12 s (bands at 81 k-points) on 4 vCPUs (Intel Xeon).", "r²SCAN+SOC single point with band energies, 2 runs (12 atoms, 4×4×4 k-mesh): 12 s (bands at 11 k-points) and 15 s (with a search for the band edges over many further k-points) on 16 vCPUs (Intel Xeon).", "Together these used 12 vCPU-minutes."]}}